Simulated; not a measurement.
{"formula": "CaPdPtIn2", "space_group": "P4/nmm", "property": "plasma frequency and Fermi velocity", "method": {"name": "r²SCAN", "program": "The DFT code and BoltzTraP2 26.3.1", "known_error": "In our tests on 28 metals, its plasma frequencies missed the measured ones by 13% in the median and were mostly too high, most of all in the magnets Fe and FeSn, at 1.7 and 2.6 times the measured."}, "notes": ["BoltzTraP2 interpolated the bands from 612 irreducible k-points. The sums over the Fermi surface are at 300 K, without spin–orbit coupling. The plasma frequency is Drude's, unscreened. All electrons are taken to have one mean free path λ, which isn't calculated. Correlations that make electrons heavier are left out."], "values": {"plasma_frequency_eV": 4.23, "rms_fermi_velocity_1e5_m_per_s": 5.75, "resistivity_times_mean_free_path_1e-16_ohm_m2": 17.3, "lowest_plasma_frequency_eV": 3.7, "highest_plasma_frequency_eV": 4.47, "resistivity_times_mean_free_path_along_best_axis_1e-16_ohm_m2": 15.0, "resistivity_times_mean_free_path_along_worst_axis_1e-16_ohm_m2": 25.3}, "structure": {"origin_choice": 2, "cell": {"a": 4.302, "c": 11.896}, "sites": [["Ca", "2c", 0.25, 0.25, 0.2626], ["Pd", "2a", 0.75, 0.25, 0], ["Pt", "2c", 0.25, 0.25, 0.6447], ["In", "2b", 0.75, 0.25, 0.5], ["In", "2c", 0.25, 0.25, 0.8673]], "relaxed_in": "r²SCAN", "starting_structure": "a calculated one from the Open Quantum Materials Database"}, "ground_state": {"method": "r²SCAN", "program": "dft", "energy_above_hull_meV_per_atom": 67, "magnetic_order": "none"}, "notes_on_the_results": {"notes": ["The plasma frequency is 4.47 eV in the ab plane and 3.70 along c, with a root mean square of 4.23. On their own k-mesh, these sums have 0.46 states per eV and atom at the Fermi level.", "The resistivity times λ is 15.0 × 10⁻¹⁶ Ω m² in the ab plane and 25.3 along c, with a harmonic mean of 17.3."]}, "run_times": {"this_property": ["r²SCAN single point with band energies (10 atoms, 196 k-points, bands at 45 k-points): 15 s on 4 vCPUs (AMD EPYC).", "r²SCAN single point with band energies, 6 runs (10 atoms, 196 k-points): from 10 s (bands at 105 k-points) to 24 s (bands at 612 k-points) on 16 vCPUs (AMD EPYC), summing to 89 s.", "BoltzTraP2, band interpolation and Boltzmann transport, 4 runs (10 atoms, 10 bands): from 7 s (45 irreducible k-points) to 10 s (612 irreducible k-points) on 4 vCPUs (AMD EPYC), summing to 33 s.", "Together these used 27 vCPU-minutes."]}}